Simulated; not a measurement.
{"formula": "CaCd2As2", "space_group": "P-3m1", "property": "lattice thermal conductivity", "of": {"temperature_K": 300}, "method": {"name": "the phonons' Boltzmann equation with three-phonon, four-phonon and isotope scattering, and wave-like tunnelling between branches, on forces from r²SCAN", "program": "The DFT code, phono3py 4.13 and FourPhonon 1.3, with our own scripts for the force constants", "known_error": "In our test of r²SCAN near 300 K on 44 crystals that are bonded in three dimensions, it lay typically 13% above single crystals' measured values and 50% above polycrystals', and one in ten was off by a factor of 2."}, "notes": ["The conductivity is a mean over directions, for the perfect lattice as it is at 0 K, whether or not that survives to this temperature.", "The force constants were fitted to the forces in 114 randomly displaced supercells, with Born charges found by perturbation theory with r²SCAN.", "The strongest bonds set the cubic forces' share, which says little of a loosely held atom.", "The carriers' medians are weighted by the heat that each mode carries, and that of the free path needn't be the product of the other two. These medians follow whichever modes still carry the heat, so more scattering can raise them.", "Branches are counted from the lowest at each wavevector.", "The phonons' mesh has 2,601 wavevectors, and a listed mode's share of the heat is that of all its equivalent wavevectors together. The modes nearest Γ also stand for the longer waves that the mesh misses, so their shares, and those of the lowest frequencies, depend on the mesh.", "Tunnelling between branches is in the conductivity, and is left out of the shares of the heat and of the medians.", "Wavevectors q are in the reciprocal axes of the conventional cell."], "values": {"conductivity_W_per_m_K": 2.4, "conductivity_by_axis_W_per_m_K": {"a": 2.5, "b": 2.5, "c": 2.1}, "isotopically_pure_conductivity_W_per_m_K": 2.4, "conductivity_in_100_nm_grains_W_per_m_K": 1.5, "conductivity_by_axis_within_one_100_nm_grain_W_per_m_K": {"a": 1.7, "b": 1.7, "c": 1.2}, "frequency_below_which_heat_is_carried_in_100_nm_grains_cm-1": {"50%": 47, "90%": 145}, "percent_of_heat_by_the_lowest_three_branches_in_100_nm_grains": 74, "lattice_thermal_diffusivity_mm2_per_s": 1.4, "isochoric_heat_capacity_MJ_per_m3_K": 1.65, "heat_carriers": {"median_free_path_nm": 39, "median_speed_km_per_s": 2.2, "median_lifetime_ps": 16, "percent_of_heat_capacity_that_carries_half_the_heat": 0.52}, "frequency_below_which_heat_is_carried_cm-1": {"50%": 37, "90%": 82}, "percent_of_heat_by_frequency_cm-1": {"0 to 20": 23, "20 to 40": 32, "40 to 60": 26, "60 to 80": 9, "80 to 100": 2, "100 to 120": 0, "120 to 140": 2, "140 to 160": 2, "160 to 180": 3, "over 180": 2}, "percent_of_heat_by_branch": {"1": 24, "2": 29, "3": 31, "4": 4, "5": 3, "6": 1, "7 to 15": 8}, "modes_that_carry_the_most_heat": [{"branch": 3, "at": "q = (1/17, 0, 0)", "equivalent_wavevectors": 6, "frequency_cm-1": 22, "speed_km_per_s": 4.2, "lifetime_ps": 61, "percent_of_heat": 6.8}, {"branch": 2, "at": "q = (1/17, 0, 0)", "equivalent_wavevectors": 6, "frequency_cm-1": 13, "speed_km_per_s": 2.4, "lifetime_ps": 130, "percent_of_heat": 4.4}, {"branch": 1, "at": "q = (1/17, 0, 1/9)", "equivalent_wavevectors": 6, "frequency_cm-1": 17, "speed_km_per_s": 2.2, "lifetime_ps": 140, "percent_of_heat": 4.1}, {"branch": 2, "at": "q = (1/17, 0, 1/9)", "equivalent_wavevectors": 6, "frequency_cm-1": 17, "speed_km_per_s": 2.3, "lifetime_ps": 130, "percent_of_heat": 3.9}, {"branch": 3, "at": "q = (0, 1/17, 1/9)", "equivalent_wavevectors": 6, "frequency_cm-1": 29, "speed_km_per_s": 3.9, "lifetime_ps": 36, "percent_of_heat": 3.0}, {"branch": 3, "at": "q = (0, 0, 1/9)", "equivalent_wavevectors": 2, "frequency_cm-1": 20, "speed_km_per_s": 3.8, "lifetime_ps": 86, "percent_of_heat": 2.8}, {"branch": 2, "at": "q = (0, 1/17, 1/9)", "equivalent_wavevectors": 6, "frequency_cm-1": 18, "speed_km_per_s": 2.3, "lifetime_ps": 94, "percent_of_heat": 2.8}, {"branch": 1, "at": "q = (1/17, 0, 0)", "equivalent_wavevectors": 6, "frequency_cm-1": 12, "speed_km_per_s": 2.3, "lifetime_ps": 64, "percent_of_heat": 2.1}], "heat_capacity_weighted_anharmonic_linewidth_percent_of_frequency": 3.8, "cubic_forces_at_classical_thermal_displacements_percent_of_harmonic": 23, "four_phonon_percent_of_heat_carrying_phonons_scattering": 8, "tunnelling_percent_of_conductivity": 6}, "structure": {"cell": {"a": 4.408, "c": 7.197}, "sites": [["Ca", "1a", 0, 0, 0], ["Cd", "2d", "1/3", "2/3", 0.3661], ["As", "2d", "1/3", "2/3", 0.7625]], "relaxed_in": "r²SCAN", "starting_structure": "a measured one from the Crystallography Open Database"}, "ground_state": {"method": "r²SCAN", "program": "dft", "energy_above_hull_meV_per_atom": 0, "magnetic_order": "none"}, "notes_on_the_results": {"notes": ["The conductivity would be 9% higher without four-phonon scattering, and 1% lower in the relaxation-time approximation.", "Our own correction for the longest sound waves, which phono3py's mesh samples poorly, gives 13% of the conductivity.", "The grains' walls are taken to scatter every phonon. The conductivity in grains includes 0.14 W/(m K) of tunnelling, which was calculated again with the walls' scattering added to the modes' widths. The values by axis within one grain include tunnelling.", "Tunnelling isn't calculated again for the mean values without four-phonon scattering and with one isotope of each element, but is held at 0.14 W/(m K).", "By the fitted force constants, the lowest optical mode at Γ is 64 cm⁻¹, moving the atoms mostly perpendicular to c, with 66% of its kinetic energy on Cd and 34% on As; and the lowest mode of the waves that double the cell, at A, is 42 cm⁻¹, moving the atoms mostly perpendicular to c, with 49% of its kinetic energy on Cd, 38% on As and 13% on Ca. A mode can be low because its atoms are heavy, so these shares needn't show which atom is held most loosely.", "A separate calculation of its harmonic spectrum, by frozen waves, found no imaginary mode at its own wavevectors.", "The remaining notes are on the crystal's structure and ground state.", "At its size, the gap in r²SCAN is typically 20 to 40% too narrow, by our tests, and can be under half the real one."]}, "run_times": {"this_property": ["Drawing of randomly displaced supercells: 1 s on 4 vCPUs (AMD EPYC).", "r²SCAN single point, 112 runs: from 14 s (20 atoms, 2×2×2 k-mesh) to 46 s (30 atoms, 12 k-points) on 4 vCPUs (AMD EPYC), summing to 47 min.", "r²SCAN single point, 6 runs (30 atoms): from 13 s (16 k-points) to 28 s (3×3×3 k-mesh) on 16 vCPUs (AMD EPYC), summing to 2.2 min.", "r²SCAN DFPT permittivity and Born charges with their ground state (5 atoms, 450 k-points, further k-points of its own for the field's response): 26 s on 16 vCPUs (AMD EPYC).", "phono3py and FourPhonon, phonon Boltzmann transport with three-phonon scattering and randomly sampled four-phonon processes, after a fit of force constants to given forces (5 atoms, 2,601 three-phonon q-points): 3.9 min on 16 vCPUs (AMD EPYC).", "Together these used 4.9 vCPU-hours."]}}